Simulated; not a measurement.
{"material": "amorphous Ho₀.₉Ga₀.₁O₁.₅ on GaN", "family": "amorphous insulators on GaN and silicon carbide", "design": {"channel": "GaN", "host": "Ho", "guest": "Ga", "share": 0.1, "nitrogen": 0}, "what": "one cell of amorphous Ho₀.₉Ga₀.₁O₁.₅", "formula": "Ga4Ho36O60", "method": "Quenched from the melt with the learned potential PET-MAD, which also gave the vibrations, and relaxed with its cell in r²SCAN (our DFT code). The gap with vibrations is from one snapshot, so its difference from the gap at rest is noisy. A gap is at Γ. It passes over one filled level for every 20 anions, and up to as many empty ones that are spread over fewer than ten atoms. The optical permittivity is from r²SCAN in VASP.", "check_against_measurements": {"summary": "Barriers for holes were compared with 18 photoemission values from three groups, mostly of simple oxides on GaN. A change of insulator within one group's values was 0.63 eV off, against 1.03 eV for predicting no change, but among the metal oxides alone it was hardly better than predicting no change. Barriers for electrons failed the same check (1.6 eV off, no better than no change), and oxynitrides, the interface's own dipole and the other properties are unchecked.", "properties": {"barrier for holes": {"bar": "missed, with an error in a change of 0.63 eV, where 0.5 was allowed and predicting no change gives 1.03", "least_change_taken_as_resolved": "0.65 eV"}}, "failed": {"barrier for electrons": "an error in a change of 1.63 eV, against a bar of 0.50 and 1.60 for predicting no change"}}, "known_limit": "Against 12 measured cases on GaN and SiC, ten of this method's conduction edges were within about 0.8 eV, as often high as low. MgO's was about 3 eV too low, and that of an oxide of Al and Ti 1.5 eV too high. So a change in the barrier for electrons between insulators was no better than predicting none. Where our DFT code holds a lanthanide's 4f shell in the core, it uses pslibrary's PAW files with an added f projector. That projector was set by agreement with VASP, so a repeat in VASP isn't wholly independent.", "caveats": ["The learned potential treated Ho as Y. DFT has Ho with its 4f shell in the core, so the edges leave out any 4f levels.", "By our own rule, a cell is partly crystallised if its cations' strongest Bragg peak is over half a perfect crystal's. Glassy ones have 0.15 to 0.4 of it, and some lie between.", "The hybrid's gaps of these glasses can miss those of real films by about 2 eV either way. Silica's is 9.9 eV against a measured 8.9 (Afanas'ev and Stesmans, 2000), and MgO's barriers on GaN are 2.3 eV for holes and 0.1 for electrons, against a measured 1.2 and 2.8 (Supardan and colleagues, 2019)."], "quench_ps": 13.8, "partly_crystallised": false, "density_g_cm3": 8.124, "optical_permittivity_zz": 3.711, "gap_ev": {"r2scan": 3.727, "hse06": 4.731, "dielectric_dependent_pbe0": 5.636, "dielectric_dependent_pbe0_with_vibrations": 5.367}, "cations": {"Ga": {"anions_around": 4.5, "median_bond_angstrom": 1.888}, "Ho": {"anions_around": 6.139, "median_bond_angstrom": 2.266}}, "largest_force_left_ev_angstrom": 0.018, "structure_from_learned_potential": {"lattice_angstrom": [[11.485, 0.0, 0.0], [0.0, 11.485, 0.0], [0.0, 0.0, 11.485]], "sites_fractional": [["O", 0.9398, 0.8662, 0.9816], ["Ho", 0.1663, 0.1379, 0.494], ["Ho", 0.8077, 0.1854, 0.9361], ["O", 0.451, 0.0845, 0.8147], ["Ho", 0.2101, 0.4572, 0.3796], ["O", 0.8007, 0.9965, 0.5403], ["Ho", 0.4167, 0.4281, 0.132], ["Ho", 0.5746, 0.4788, 0.8736], ["O", 0.3318, 0.0543, 0.5753], ["Ho", 0.6834, 0.495, 0.4302], ["Ho", 0.9785, 0.9234, 0.6013], ["O", 0.4722, 0.6048, 0.7709], ["O", 0.2724, 0.2858, 0.7728], ["O", 0.5914, 0.8637, 0.5483], ["O", 0.0722, 0.5178, 0.2504], ["Ho", 0.5828, 0.9617, 0.9026], ["O", 0.8699, 0.5228, 0.4823], ["O", 0.7292, 0.2162, 0.2391], ["Ho", 0.4794, 0.9942, 0.4615], ["O", 0.7281, 0.3207, 0.5036], ["O", 0.5204, 0.3635, 0.7144], ["Ho", 0.4469, 0.6586, 0.3733], ["O", 0.9483, 0.7957, 0.7315], ["O", 0.7161, 0.1003, 0.7834], ["O", 0.8543, 0.3723, 0.0308], ["O", 0.9161, 0.8044, 0.4501], ["O", 0.2974, 0.6029, 0.4921], ["O", 0.6532, 0.9851, 0.3194], ["O", 0.465, 0.0095, 0.0575], ["Ho", 0.2196, 0.7868, 0.488], ["Ho", 0.824, 0.7555, 0.8657], ["Ho", 0.0308, 0.8936, 0.3037], ["O", 0.166, 0.5742, 0.0128], ["O", 0.1177, 0.3361, 0.4924], ["O", 0.8883, 0.3149, 0.706], ["O", 0.2463, 0.0815, 0.1016], ["Ho", 0.0804, 0.2042, 0.7944], ["O", 0.2084, 0.0713, 0.8659], ["Ho", 0.1981, 0.67, 0.1678], ["Ho", 0.0975, 0.7076, 0.8123], ["O", 0.5914, 0.1152, 0.5803], ["O", 0.7088, 0.3417, 0.8625], ["O", 0.2398, 0.5829, 0.7655], ["Ho", 0.4125, 0.2097, 0.6701], ["Ga", 0.2109, 0.2199, 0.1818], ["O", 0.4836, 0.1493, 0.3453], ["Ho", 0.8171, 0.9223, 0.1047], ["Ho", 0.5826, 0.115, 0.1731], ["Ho", 0.736, 0.1473, 0.4142], ["O", 0.3737, 0.8467, 0.3707], ["Ho", 0.7342, 0.8418, 0.4117], ["Ho", 0.2333, 0.4365, 0.8871], ["O", 0.4, 0.5014, 0.9592], ["Ho", 0.9365, 0.6279, 0.3423], ["O", 0.5442, 0.4144, 0.3109], ["O", 0.9467, 0.6123, 0.9026], ["Ho", 0.3576, 0.1608, 0.9663], ["Ho", 0.2992, 0.9424, 0.7618], ["O", 0.5427, 0.5887, 0.5356], ["O", 0.6289, 0.6915, 0.3332], ["O", 0.6897, 0.8038, 0.0155], ["O", 0.1147, 0.9473, 0.4598], ["Ho", 0.3626, 0.6928, 0.9145], ["Ho", 0.7061, 0.3788, 0.1499], ["O", 0.4552, 0.8342, 0.8134], ["O", 0.1783, 0.8281, 0.6629], ["Ga", 0.4422, 0.3013, 0.3713], ["O", 0.0504, 0.3773, 0.8871], ["Ho", 0.3378, 0.9181, 0.1717], ["Ho", 0.6895, 0.2678, 0.6879], ["Ho", 0.932, 0.3469, 0.525], ["Ga", 0.688, 0.9948, 0.6556], ["Ho", 0.5869, 0.7229, 0.6911], ["Ho", 0.3882, 0.5048, 0.6344], ["O", 0.3072, 0.3194, 0.2762], ["O", 0.1549, 0.8639, 0.1594], ["O", 0.844, 0.7781, 0.2336], ["O", 0.3699, 0.7489, 0.1021], ["Ho", 0.8696, 0.4541, 0.8433], ["O", 0.7052, 0.0597, 0.0305], ["O", 0.6941, 0.87, 0.7626], ["Ho", 0.0288, 0.4361, 0.0762], ["O", 0.6049, 0.5216, 0.0702], ["O", 0.9232, 0.192, 0.4057], ["O", 0.2131, 0.8283, 0.9038], ["O", 0.1136, 0.72, 0.3459], ["Ga", 0.9934, 0.1662, 0.2664], ["O", 0.149, 0.1237, 0.3074], ["O", 0.5234, 0.2722, 0.0814], ["O", 0.2654, 0.3166, 0.0483], ["O", 0.3762, 0.3391, 0.5124], ["Ho", 0.0968, 0.9761, 0.9975], ["O", 0.9766, 0.1153, 0.9233], ["O", 0.7847, 0.5228, 0.2514], ["Ho", 0.6898, 0.6682, 0.1558], ["O", 0.0547, 0.2732, 0.1667], ["O", 0.3338, 0.5602, 0.2563], ["O", 0.7144, 0.5996, 0.7972], ["O", 0.053, 0.1023, 0.6384], ["O", 0.945, 0.0311, 0.1964]]}, "structure_after_r2scan": {"lattice_angstrom": [[11.558, 0.06, 0.014], [0.06, 11.115, 0.037], [0.014, 0.037, 11.419]], "sites_fractional": [["O", 0.9566, 0.8567, 0.9716], ["Ho", 0.1732, 0.1447, 0.4928], ["Ho", 0.8117, 0.1775, 0.9274], ["O", 0.4533, 0.086, 0.8197], ["Ho", 0.2035, 0.4684, 0.3757], ["O", 0.8054, 0.9935, 0.5443], ["Ho", 0.4176, 0.4297, 0.1344], ["Ho", 0.5683, 0.4745, 0.8754], ["O", 0.3346, 0.0471, 0.5787], ["Ho", 0.6835, 0.4923, 0.4226], ["Ho", 0.9856, 0.9192, 0.6038], ["O", 0.4685, 0.6003, 0.7696], ["O", 0.271, 0.3131, 0.7499], ["O", 0.5985, 0.8601, 0.5486], ["O", 0.071, 0.5278, 0.2404], ["Ho", 0.5863, 0.9586, 0.9027], ["O", 0.8673, 0.5256, 0.4753], ["O", 0.7213, 0.2212, 0.2488], ["Ho", 0.4815, 0.9917, 0.4615], ["O", 0.7304, 0.3212, 0.508], ["O", 0.519, 0.3592, 0.7171], ["Ho", 0.4492, 0.649, 0.3769], ["O", 0.9464, 0.7766, 0.7288], ["O", 0.7116, 0.0933, 0.7829], ["O", 0.8527, 0.3567, 0.024], ["O", 0.9241, 0.8116, 0.4444], ["O", 0.3001, 0.5978, 0.4958], ["O", 0.6525, 0.9871, 0.3295], ["O", 0.4711, 0.0049, 0.0617], ["Ho", 0.2251, 0.7866, 0.4954], ["Ho", 0.8213, 0.7485, 0.8644], ["Ho", 0.0423, 0.9072, 0.3091], ["O", 0.1572, 0.5904, 0.0037], ["O", 0.1125, 0.3431, 0.4868], ["O", 0.8854, 0.3082, 0.7089], ["O", 0.251, 0.0819, 0.1031], ["Ho", 0.0824, 0.211, 0.7903], ["O", 0.2163, 0.0868, 0.8647], ["Ho", 0.199, 0.6753, 0.1662], ["Ho", 0.0943, 0.7126, 0.8314], ["O", 0.5906, 0.1158, 0.577], ["O", 0.7039, 0.3365, 0.8644], ["O", 0.2393, 0.5929, 0.7727], ["Ho", 0.4104, 0.207, 0.6725], ["Ga", 0.2073, 0.2254, 0.1794], ["O", 0.4635, 0.137, 0.3317], ["Ho", 0.8342, 0.9163, 0.0955], ["Ho", 0.5889, 0.1076, 0.1776], ["Ho", 0.7411, 0.1467, 0.4199], ["O", 0.3774, 0.8417, 0.3755], ["Ho", 0.739, 0.839, 0.4115], ["Ho", 0.23, 0.4388, 0.8926], ["O", 0.3967, 0.5036, 0.9617], ["Ho", 0.9387, 0.6336, 0.3381], ["O", 0.5345, 0.4165, 0.3142], ["O", 0.9242, 0.6001, 0.9395], ["Ho", 0.3714, 0.1597, 0.9774], ["Ho", 0.2997, 0.9465, 0.7622], ["O", 0.5455, 0.5803, 0.5359], ["O", 0.6301, 0.6886, 0.3326], ["O", 0.6973, 0.805, 0.0127], ["O", 0.1227, 0.9508, 0.4663], ["Ho", 0.3609, 0.6952, 0.9111], ["Ho", 0.7066, 0.3741, 0.1386], ["O", 0.4555, 0.8349, 0.8106], ["O", 0.1709, 0.8318, 0.6702], ["Ga", 0.4341, 0.2958, 0.3695], ["O", 0.0484, 0.3862, 0.8841], ["Ho", 0.3426, 0.9206, 0.1799], ["Ho", 0.6847, 0.2654, 0.6878], ["Ho", 0.9306, 0.3471, 0.5276], ["Ga", 0.6864, 0.986, 0.6526], ["Ho", 0.5876, 0.7125, 0.6879], ["Ho", 0.3761, 0.4943, 0.643], ["O", 0.2992, 0.3239, 0.278], ["O", 0.1591, 0.8697, 0.1639], ["O", 0.8404, 0.7769, 0.2322], ["O", 0.3682, 0.7528, 0.0994], ["Ho", 0.8594, 0.4493, 0.8435], ["O", 0.7125, 0.0575, 0.033], ["O", 0.6922, 0.8604, 0.7638], ["Ho", 0.0109, 0.458, 0.0677], ["O", 0.5999, 0.5217, 0.07], ["O", 0.9214, 0.1967, 0.4031], ["O", 0.2152, 0.8387, 0.9062], ["O", 0.1209, 0.719, 0.3532], ["Ga", 0.9903, 0.1767, 0.2613], ["O", 0.1414, 0.1223, 0.306], ["O", 0.5232, 0.2681, 0.0813], ["O", 0.2729, 0.3187, 0.0481], ["O", 0.3712, 0.3251, 0.5133], ["Ho", 0.1079, 0.9819, 0.9965], ["O", 0.9822, 0.1115, 0.915], ["O", 0.7877, 0.5177, 0.2405], ["Ho", 0.6901, 0.6676, 0.1547], ["O", 0.0546, 0.2839, 0.1598], ["O", 0.3315, 0.564, 0.2555], ["O", 0.7123, 0.5922, 0.796], ["O", 0.0567, 0.109, 0.6337], ["O", 0.944, 0.0347, 0.1941]]}, "run_times": ["r²SCAN and HSE06 on the channel's crystal in our DFT code (4 atoms): 11 s on 16 vCPUs (Intel Xeon).", "melt, quench and vibrations of the glass with PET-MAD, 6 runs (100 atoms): 1,534 to 1,810 s each on 4 vCPUs (AMD EPYC).", "r²SCAN relaxation of the glass in our DFT code, 6 runs (100 atoms): 187 to 495 s each on 16 vCPUs (AMD EPYC, Intel Xeon).", "levels of the glass in our DFT code, once with HSE06 and twice with dielectric-dependent PBE0, 6 runs (100 atoms): 275 to 605 s each on 16 vCPUs (AMD EPYC, Intel Xeon).", "melt and quench of the insulator on the channel with PET-MAD, 10 runs (282 atoms): 1,036 to 2,032 s each on 16 vCPUs (AMD EPYC, Intel Xeon).", "r²SCAN relaxation of the stack in our DFT code, 10 runs (372 atoms): 515 to 974 s each on 16 vCPUs (Intel Xeon)."]}